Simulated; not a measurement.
{"formula": "Cu2HgSiTeS3", "space_group": "Cm", "property": "surface energy and band edges", "of": {"face": "(1 1 -1)", "terminations": ["Hg, with S at 0.80 Å beneath it as cut", "S, with Cu at 0.31 Å beneath it as cut"]}, "method": {"name": "r²SCAN on a slab", "program": "dft"}, "notes": ["The cut breaks 5.8 Cu–S (2.31 to 2.33 Å) and 5.8 Hg–S (2.55 to 2.68 Å) bonds per nm², for the two new faces together.", "The slab's two sides differ, so its energy and stress are their means, and any pair of numbers is in the order of the terminations.", "The slab is bare and stoichiometric. A learned potential (PET-OMat) chose its cut.", "The values leave out spin–orbit coupling.", "The remaining notes are on the crystal's structure and ground state.", "r²SCAN puts Cu's and Ag's filled d levels too high, so such a compound's gap is typically 0.6 to 1.1 eV too narrow, and can close."], "caution": "Some of these results are doubtful; see the notes after them.", "values": {"mean_surface_energy_J_per_m2": null, "ionisation_energy_eV": null, "electron_affinity_eV": null}, "structure": {"cell": {"a": 8.026, "b": 7.975, "c": 6.559, "beta": 125.86}, "sites": [["Cu", "4b", 0, 0.2242, 0], ["Hg", "2a", 0.4974, 0, 0.4831], ["Si", "2a", 0.9566, 0, 0.454], ["Te", "2a", 0.341, 0, 0.7563], ["S", "2a", 0.8876, 0, 0.7272], ["S", "4b", 0.348, 0.2834, 0.2122]], "relaxed_in": "r²SCAN", "starting_structure": "a calculated one from the Open Quantum Materials Database", "slab": {"atoms": 40, "thickness_A": 24.7, "surface_cell": {"a": 5.66, "b": 6.65, "gamma": 113.9}}}, "ground_state": {"method": "r²SCAN", "program": "dft", "energy_above_hull_meV_per_atom": 91, "magnetic_order": "none"}, "notes_on_the_results": {"notes": ["As cut, the slab has an electric field inside, from a polar cut or from charge that passes between its sides, and it wasn't relaxed. Another termination of this face needn't have one. Such a field tilts a slab's levels, and makes its energy depend on its thickness. So its figures are unreliable, and none is given as a value."], "on_the_method": {"known_error": "None applies, since it gives no value."}}, "run_times": {"this_property": ["The learned potential PET-OMat, first guess at the structure, which DFT may not use (8 atoms): 11 s on 4 vCPUs (AMD EPYC).", "The learned potential PET-OMat, screening and relaxations of candidate slabs, 4 runs (at most 128 atoms): from 65 s (1 face) to 7.2 min (13 faces) on 16 vCPUs (AMD EPYC), summing to 12 min.", "r²SCAN single point, 25 runs: from 20 s (16 atoms, 105 k-points) to 5.9 min (80 atoms, 54 k-points, cell with vacuum) on 16 vCPUs (AMD EPYC), summing to 39 min.", "r²SCAN single point, 5 runs: from 18 s to 32 s (both of those: 8 atoms, 175 k-points) on 4 vCPUs (AMD EPYC), summing to 2.2 min.", "r²SCAN relaxation in a fixed cell, 7 runs (cell with vacuum): from 36 s (24 atoms, 16 k-points, 7 steps) to 6.7 min (80 atoms, 24 k-points, 7 steps) on 16 vCPUs (AMD EPYC), summing to 14 min.", "r²SCAN single point with band energies, 2 runs (cell with vacuum): 71 s (40 atoms, 25 k-points, bands at 20 k-points) and 1.7 min (64 atoms, 15 k-points, bands at 17 k-points) on 16 vCPUs (AMD EPYC).", "r²SCAN single point with band energies, 2 runs (8 atoms, bands at 1 k-point): 12 s (80 k-points) and 15 s (5×5×5 k-mesh) on 4 vCPUs (AMD EPYC).", "HSE06 single point with band energies (8 atoms, 80 k-points, bands at 2 k-points): 18 s on 16 vCPUs (AMD EPYC).", "HSE06 single point, 3 runs (cell with vacuum): from 69 s (24 atoms, 9 k-points) to 5.1 min (48 atoms, 8 k-points) on 16 vCPUs (AMD EPYC), summing to 8.9 min.", "Together these used 21 vCPU-hours.", "These runs were for 6 cuts of its faces together."]}}